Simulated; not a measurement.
{"material": "amorphous Ge₄₉Se₄₀Te₁₁", "nominal_atomic_percent": {"Ge": 49.0, "Se": 40.0, "Te": 11.0}, "how_its_cells_were_made": "A learned potential (a NEP) cooled 6 melts of about 100 atoms (starting temperature 1200 K) at 0.7 K/ps, under 0.3 GPa, and another, PET-MAD, annealed them. VASP, in r²SCAN+rVV10 without spin, then relaxed each glass's atoms and volume at 0 K. The melts were cooled under a load, which was chosen to bring six trial glasses near their measured densities. So fast a quench leaves more disorder than a real glass has, and the composition may really crystallise or unmix.", "cell": "Number 2 of 6. One cell's values scatter about the glass's.", "atoms_in_the_cell": {"Ge": 49, "Se": 40, "Te": 11}, "structure": {"method": "A learned potential's quench, last relaxed in r²SCAN+rVV10 by our DFT code.", "cubic_cell_side_angstrom": 13.97, "positions_angstrom": {"Ge": [[11.93, 11.58, 6.74], [13.62, 2.87, 3.17], [12.14, 1.41, 11.33], [6.93, 8.02, 6.37], [8.69, 4.33, 7.13], [11.38, 9.65, 13.76], [7.58, 1.35, 12.21], [8.35, 6.78, 12.67], [4.7, 13.97, 0.62], [10.43, 9.96, 7.99], [8.97, 6.06, 1.21], [8.07, 13.96, 5.07], [0.37, 11.43, 7.49], [2.22, 13.76, 2.35], [1.07, 4.12, 1.5], [2.52, 11.34, 12.9], [11.03, 13.73, 0.66], [12.11, 13.41, 9.66], [8.98, 9.88, 2.89], [3.61, 12.62, 11.03], [12.89, 10.22, 11.23], [2.18, 5.7, 12.62], [5.53, 12.8, 7.23], [4.35, 7.09, 4.1], [5.05, 10.7, 8.6], [3.03, 4.98, 8.77], [0.07, 11.7, 13.27], [8.9, 5.55, 10.51], [7.44, 1.83, 1.63], [5.64, 2.94, 3.22], [12.33, 12.57, 2.73], [5.07, 10.09, 2.38], [4.28, 4.32, 6.48], [12.8, 6.2, 0.03], [9.86, 1.44, 2.19], [2.79, 0.01, 9.1], [2.36, 2.3, 12.04], [4.77, 6.2, 0.93], [11.26, 3.43, 2.6], [12.19, 5.46, 5.69], [2.89, 9.36, 9.14], [10.32, 2.6, 9.9], [7.59, 10.07, 12.97], [6.31, 7.04, 9.82], [0.51, 5.43, 8.64], [4.75, 12.92, 4.82], [1.1, 8.91, 10.93], [11.76, 5.41, 8.25], [13.97, 7.66, 7.42]], "Se": [[2.08, 13.05, 7.01], [0.14, 6.19, 2.13], [11.76, 10.94, 4.47], [12.38, 8.65, 8.98], [9.88, 11.53, 0.53], [4.06, 7.28, 8.71], [1.72, 9.4, 6.96], [10.32, 4.92, 4.21], [7.23, 8.9, 1.28], [7.36, 3.33, 13.7], [6.37, 5.68, 6.55], [10.27, 0.34, 4.27], [13.14, 7.64, 5.2], [2.72, 5.81, 5.21], [0.48, 6.55, 10.9], [12.07, 13.9, 7.31], [6.14, 5.96, 3.05], [5.08, 9.07, 5.31], [2.71, 8.96, 12.71], [10.94, 4.49, 0.46], [3.71, 4.34, 11.13], [11.1, 3.1, 7.66], [9.37, 6.62, 8.38], [1.32, 1.69, 9.83], [10.09, 0.53, 12.45], [3.39, 8.09, 2.11], [4.58, 11.48, 0.19], [6.18, 7.88, 12.18], [4.41, 0.67, 12.12], [7.21, 13.75, 0.3], [9.65, 8.74, 12.03], [0.22, 11.96, 9.89], [6.78, 12.6, 3.54], [5.77, 11.65, 10.66], [3.4, 3.97, 1.19], [4.87, 0.88, 8.33], [11.06, 4.65, 11.04], [7.03, 9.19, 8.57], [13.88, 3.75, 5.36], [0.2, 4.1, 13.17]], "Te": [[13.6, 0.32, 13.66], [0.02, 10.69, 1.73], [9.15, 8.09, 5.17], [10.3, 11.61, 10.17], [10.8, 8.01, 1.89], [6.98, 2.29, 5.52], [2.75, 11.5, 3.79], [0.04, 0.34, 3.95], [8.19, 12.83, 7.41], [7.62, 3.39, 9.62], [3.65, 1.27, 4.22]]}}, "density": {"method": "The volume that VASP's r²SCAN+rVV10 gave after the learned potential's quench.", "known_error": "It was about 4% under the measured density in 32 chalcogenide glasses and films.", "g_per_cm3": 4.95}, "thermal_conductivity": {"method": "Calculated by the harmonic theory of Allen and Feldman, in r²SCAN+rVV10 without spin, by our plane-wave PAW DFT code. That relaxed the cell's atoms again at its volume, to 0.003 eV/Å, and found its force constants by perturbation theory, at 300 eV and Γ. They were interpolated to 4×4×4 wavevectors. The long-ranged forces of the Born charges are left out in this cell, where the filled and empty levels at that k-point, which may be a defect's, lie within 0.5 eV, and the levels there are smeared by 0.05 eV. A mode's diffusivity sums its couplings to the others by the heat flux, and we gave that sum's delta function a Gaussian's standard deviation of 0.39 meV, which is four spacings of the lower half of the modes. The modes have Bose–Einstein statistics, and the structure is frozen at every temperature. Anharmonicity, the long free paths of sound waves, any electrons' heat and a film's interfaces are left out.", "known_error": "It usually reads low, and it failed its check on changes. For about 35 chalcogenide glasses and films at room temperature, it gave a median of about 0.75 of the measured value, and 0.6 to 1.15 for eight in ten. Most bulk selenides read about 0.7, as did Ge₂Sb₂Te₅, the best-measured film, while one laboratory's films and two Te-rich glasses mostly read high. It followed the changes among bulk Ge–Ga–Se glasses, but among like tellurides it did worse than assuming none. Other temperatures are unchecked, and many such glasses soften or crystallise below 600 K.", "at_300_k_w_per_m_k": 0.184, "along_x_y_and_z_at_300_k_w_per_m_k": [0.184, 0.174, 0.194], "by_temperature_w_per_m_k": {"100 K": 0.165, "150 K": 0.176, "200 K": 0.18, "250 K": 0.183, "300 K": 0.184, "400 K": 0.185, "500 K": 0.186, "600 K": 0.186}}, "run_times": ["r²SCAN+rVV10 relaxation, perturbation theory and Allen–Feldman sums in our DFT code (100 atoms): 914 s on 16 vCPUs (AMD EPYC)."]}